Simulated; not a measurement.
{"formula": "HfNi7", "space_group": "Fm-3m", "property": "Bader charges", "method": {"name": "r²SCAN, with Bader's analysis of the density", "program": "our DFT code", "known_error": "In our tests on over 100 crystals, our DFT code's and VASP's mean charges of an element differed by 0.01 e in the median, and by about 0.3 e at most, in perchlorates, where our DFT code's match a calculation with all the electrons."}, "notes": ["Sites are numbered by element in the order of the structure's list, and are given only where an element's atoms differ by 0.05 e or more.", "A Bader charge is not an oxidation state: in a salt it's usually smaller, and in an alloy it also counts how the atoms share the space.", "Our own script averages the atoms' charges, and gives any maximum of the density on a bond between two like atoms of a non-metal or metalloid to those atoms.", "Electrons between the atoms, as in an electride, count as an atom's unless the density has a maximum there.", "The values leave out spin–orbit coupling.", "The remaining notes are on the crystal's structure and ground state.", "r²SCAN can give a metal moments that are too large, or that the real one lacks, and can choose the wrong order."], "values": {"mean_charges_e": {"Hf": 1.49, "Ni": -0.21}, "charges_of_unlike_sites_e": {"Ni1": 0.12, "Ni2": -0.27}, "mean_basin_volumes_Å3": {"Hf": 11.6, "Ni": 11.6}}, "structure": {"cell": {"a": 7.192}, "sites": [["Hf", "4a", 0, 0, 0], ["Ni", "4b", 0.5, 0.5, 0.5], ["Ni", "24d", 0, 0.25, 0.25]], "relaxed_in": "r²SCAN", "starting_structure": "a calculated one from the Alexandria database"}, "ground_state": {"method": "r²SCAN", "program": "our DFT code", "energy_above_hull_meV_per_atom": 127, "magnetic_order": "ferromagnetic"}, "run_times": {"this_property": ["Our DFT code, r²SCAN single point with Bader charges (8 atoms, 1,024 k-points, spin-polarised): 83 s on 4 vCPUs (Intel Xeon)."]}}